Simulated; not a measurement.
{"formula": "CuInTe2", "space_group": "I-42d", "property": "point defect", "of": {"defect": "Sn on In's site"}, "method": {"name": "r²SCAN+rVV10 supercell at one k-point, searched from several starting structures in PBEsol, corrected for its size, and set against HSE06's band edges", "program": "VASP 6.6.1, with our DFT code for the band edges and the permittivity, and pydefect 0.10.1 for the correction", "known_error": "Twenty donors' levels were 0.15 eV from measured ones on average, but the seven deeper than 0.1 eV were 0.4 off and the worst 1.4; formation energies were 0.5 eV off for Schottky and Frenkel pairs, nearly all in halides, and a like calculation of neutral oxygen vacancies was 0.8 eV off."}, "notes": ["Charges from +1 to −1 were calculated, in a supercell of 48 atoms whose images lie 11.6 Å apart. There, at one mean-value k-point, away from Γ, VASP relaxed eight defect structures with PBEsol, and then, with r²SCAN+rVV10, the best at each charge that the defect held. A relaxation stops, often at its first step in the second functional, once it is predicted to gain under 4 meV more in the first or 8 meV in the second, and that gain is counted. One that runs out of steps may have up to 50 meV left. The size correction (after Kumagai and Oba) uses a static permittivity of 12.0 to 12.4 by axis, from our DFT code's perturbation theory with r²SCAN. That functional gives this crystal a direct gap of only 0.48 eV, so the permittivity is a rough one, from a coarse k-mesh that avoids the points of high symmetry.", "The remaining notes are on the crystal's structure and ground state.", "The ground state's two gaps alone don't show whether spin–orbit coupling has inverted the bands.", "r²SCAN+rVV10 puts Cu's and Ag's filled d levels too high, so such a compound's gap is typically 0.6 to 1.1 eV too narrow, and can close.", "With spin–orbit coupling a gap in r²SCAN+rVV10 is usually too narrow, unless the bands are inverted, so it needn't be nearer the real one than the gap without."], "caution": "Some of these results are doubtful; see the notes after them.", "values": {"host_band_gap_eV": 1.02, "stable_charges": [1, 0, -1], "transition_levels": [{"charges": "+1/0", "above_valence_band_eV": 0.64, "below_conduction_band_eV": 0.38}, {"charges": "0/-1", "above_valence_band_eV": 0.98, "below_conduction_band_eV": 0.04}], "formation_energy_with_fermi_level_at_valence_band_top_eV": {"+1": 0.07, "0": 0.72, "-1": 1.7}, "formation_energy_with_fermi_level_in_mid_gap_eV": 0.59, "growth_for_these_energies": {"favours_the_defect": "most", "chemical_potentials_from_elements_at_0_K_eV": {"Sn": -0.35, "In": -0.89}, "in_equilibrium_with": ["solid SnTe from the Materials Project", "solid Cu₅Sn₂Te₇ from the Materials Project"]}, "unpaired_electrons": {"+1": 0, "0": 1, "-1": 0}, "capture_of_a_carrier": {"charge_before": 0, "captures": "hole", "zero_phonon_line_eV": 0.64, "relaxation_energy_eV": 0.2, "mean_phonon_energy_meV": 14, "huang_rhys_factor": 14.2, "classical_barrier_to_nonradiative_capture_eV": 0.24, "emission_peak_if_radiative_eV": 0.44, "emission_width_at_300_K_eV": 0.24}}, "structure": {"cell": {"a": 6.197, "c": 12.416}, "sites": [["Cu", "4a", 0, 0, 0], ["In", "4b", 0, 0, 0.5], ["Te", "8d", 0.2157, 0.25, 0.125]], "relaxed_in": "r²SCAN+rVV10", "starting_structure": "a measured one from the Crystallography Open Database"}, "ground_state": {"method": "r²SCAN+rVV10", "program": "our DFT code", "energy_above_hull_meV_per_atom": 0, "magnetic_order": "none"}, "notes_on_the_results": {"notes": ["Aligned by the mean electrostatic potential, HSE06's valence-band top lies 0.39 eV below r²SCAN+rVV10's, and its conduction-band bottom 0.16 eV above r²SCAN+rVV10's, whose gap is 0.47 eV with the supercell's settings. These values leave out spin–orbit coupling, which narrows the ground state's gap by 0.18 eV. Unless it is said below, a deep level stays put while those edges move, so its depth changes by that edge's shift.", "At a charge of +1, it has 4 Te at 2.82 Å, where In had 4 Te at 2.81 Å. At a charge of 0, with one unpaired electron and 72% of the atoms' spin on one Sn and four Te, it has 4 Te at 2.93 Å, where In had 4 Te at 2.81 Å. At a charge of −1, it has 4 Te at 3.03 Å, where In had 4 Te at 2.81 Å.", "At a charge of 0 the defect can capture a hole from the valence-band top, which frees 0.64 eV. The atoms then move, by 3.2 amu^½ Å in mass-weighted distance, and give 0.20 eV to phonons, so the emission peaks at 0.44 eV. Of that relaxation, 0.02 eV is the correction for the cell's size, mostly for the ions' polarisation beyond it. The motion and its forces are only those within the cell. By the forces that set off that motion, the phonons' mean energy is 14 meV, and so the Huang–Rhys factor is 14. That makes the band 0.13 eV wide at half its height in the cold, and 0.24 eV at 300 K. The two states' parabolas cross 0.24 eV up, which is the classical barrier to capture without light. Any error in HSE06's gap passes into these energies. Stiff modes rule the phonons' mean energy, so the Huang–Rhys factor is a lower bound. In our tests in GaN, this method's emission peaks were 0.15 to 0.9 eV too low.", "These further numbers aren't settled. At a charge of 0 the search for a trapped electron found one that is bound by 0.42 eV, but only 19% of it lies on its leading atom. The distortion that traps the electron costs 0.19 eV, so that its light would peak at 0.41 eV.", "The level (0/−1) lies inside r²SCAN's own conduction band, and would leave the gap if it moved with that edge to HSE06's. The level (0/−1) lies so near the conduction-band bottom that the charge −1 may not be stable. Only the nearest neighbours are listed, so longer bonds may be left out."]}, "run_times": {"this_property": ["Our DFT code, r²SCAN single point, 2 runs (8 atoms): 7 s (36 k-points) and 10 s (144 k-points) on 4 vCPUs (AMD EPYC).", "Our DFT code, r²SCAN single point with band energies, 3 runs (8 atoms): from 9 s (75 k-points, bands at 4 k-points) to 18 s (5×5×5 k-mesh, bands at 61 k-points) on 4 vCPUs (AMD EPYC), summing to 38 s.", "Our DFT code, HSE06 single point with band energies (8 atoms, 75 k-points, bands at 1 k-point): 62 s on 16 vCPUs (AMD EPYC).", "Our DFT code, r²SCAN DFPT permittivity and Born charges with their ground state (8 atoms, 32 k-points): 6.4 min on 4 vCPUs (AMD EPYC).", "Our DFT code, r²SCAN DFPT Γ-point phonons with their ground state (8 atoms, 32 k-points): 18 min on 4 vCPUs (AMD EPYC).", "pydefect, finite-size charge corrections, 12 runs: 2 to 3 s each on 4 vCPUs (AMD EPYC), summing to 28 s.", "Its runs, timed or not, include those on the perfect crystal, and any on an element, but not those behind its hull of competing phases."]}}